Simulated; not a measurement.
{"formula": "BaMg", "space_group": "Imma", "property": "orbital make-up of the electronic states", "method": {"name": "r²SCAN, with Löwdin's projections of the states", "program": "our DFT code", "known_error": "In our tests on 61 crystals, our DFT code and VASP agreed within 0.05 eV on a centre and 1 point on a share nine times in ten, but another choice of orbitals often changes a share by 10 to 60% of itself, and typically moves a centre by 0.1 eV, or by 0.3 for an early metal's d and 0.7 for a metal's p."}, "notes": ["Our DFT code projects the states on free atoms' orbitals, made orthogonal by Löwdin's method, and our own script averages over energy, so counts and shares are approximate.", "A shell's centre is the mean energy of the middle 80% of its filled states, over all its element's atoms, and its marks are the means around their 10% and 90% points. Its count includes its share of the bonds, so a formally empty shell has one too.", "Energies are from the Fermi level, and states are counted down to −17 eV. A shell may have gaps between its marks, so its centre is a mean and needn't be a level. Weight in a distant band can pull a mark far out, and the centre too.", "Densities of states are of both spins, and are converged to about 5%, except beside narrow peaks and in dips. Those at the Fermi level are averaged over about 0.1 eV, so beside a steep edge they take in its tail.", "The rest of the states lies in shells that aren't named, such as most elements' outer s, or in no orbital, as between the atoms. Most metals' empty p shells aren't projected on, so their neighbours' counts and shares take in part of that weight.", "The empty d shell of Ba is projected on for the shares, and not for the counts.", "The d shell of Ba is wide enough to take in part of the neighbours' states, so its weight at the Fermi level can be too high.", "These states are calculated without spin–orbit coupling, which would split Ba 5p."], "structure": {"cell": {"a": 4.164, "b": 6.271, "c": 12.584}, "sites": [["Ba", "4e", 0, 0.25, 0.0973], ["Mg", "4e", 0, 0.25, 0.6611]], "relaxed_in": "r²SCAN", "starting_structure": "a calculated one from the Alexandria database"}, "values": {"filled_shells": {"Ba 5p": {"electrons_per_atom": 6.0, "centre_eV": -14.4, "lower_mark_eV": -14.6, "upper_mark_eV": -14.2}}, "states_at_the_fermi_level_per_eV_per_atom": 1.04, "mean_states_per_eV_per_atom_in_ranges_from_the_fermi_level": {"−1.5 to 0 eV": 0.7, "−0.3 to 0 eV": 0.96, "0 to 0.3 eV": 0.89, "0 to 1.5 eV": 0.94}, "shares_at_the_fermi_level_percent": {"Ba 5d": 68, "the rest": 32}, "states_at_the_fermi_level_per_eV_per_atom_of_its_element": {"Ba 5d": 1.42}}, "ground_state": {"method": "r²SCAN", "program": "our DFT code", "energy_above_hull_meV_per_atom": 46, "magnetic_order": "none"}, "notes_on_the_results": {"notes": ["Within 1.5 eV of the Fermi level the density of states, per eV and atom and averaged over about 0.1 eV, is highest (1.14) at −0.60 eV. Within 1.5 eV of the Fermi level it is lowest (0.26) at −1.20 eV.", "The remaining notes are on the crystal's structure and ground state.", "Another structure of this formula, one built by analogy with a form of BaZn, in space group Pm-3m, lies 27 meV per atom below the crystal."]}, "run_times": {"this_property": ["Our DFT code, r²SCAN single point with density of states, 2 runs (4 atoms, 9×9×9 k-mesh, 17×17×17 k-mesh for the density of states): 29 to 44 s each on 16 vCPUs (Intel Xeon).", "Of these, the runs added for the analysis of the shells (methods run: r²SCAN) used 7.7 vCPU-minutes.", "Of these, the runs added for the analysis of the Fermi level (methods run: r²SCAN) used 12 vCPU-minutes.", "A calculation may also rest on runs that weren't added for it."]}}